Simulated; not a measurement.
{"formula": "Ag2ZnSnS4", "space_group": "I-4", "property": "surface energy and band edges", "of": {"face": "(1 1 2)", "terminations": ["S, with S at 0.08 Å and 2 S at 0.21 Å beneath it as cut", "Ag2ZnSn, with 2 S at 0.73 Å beneath it as cut"]}, "method": {"name": "r²SCAN on a slab", "program": "dft"}, "notes": ["The cut breaks 3.6 Ag–S (2.55 to 2.56 Å), 1.8 Sn–S (2.42 Å) and 1.8 Zn–S (2.34 Å) bonds per nm², for the two new faces together.", "The slab's two sides differ, so its energy and stress are their means, and any pair of numbers is in the order of the terminations.", "The slab is bare and stoichiometric. A learned potential (PET-OMat) chose its cut.", "The values leave out spin–orbit coupling.", "The remaining notes are on the crystal's structure and ground state.", "r²SCAN puts Cu's and Ag's filled d levels too high, so such a compound's gap is typically 0.6 to 1.1 eV too narrow, and can close."], "caution": "Some of these results are doubtful; see the notes after them.", "structure": {"cell": {"a": 5.818, "c": 10.861}, "sites": [["Ag", "2a", 0, 0, 0], ["Ag", "2c", 0, 0.5, 0.25], ["Zn", "2b", 0, 0, 0.5], ["Sn", "2d", 0, 0.5, 0.75], ["S", "8g", 0.2238, 0.2448, 0.6213]], "relaxed_in": "r²SCAN", "starting_structure": "a calculated one from the Alexandria database", "slab": {"atoms": 48, "thickness_A": 19.7, "surface_cell": {"a": 6.81, "b": 8.23, "gamma": 90.0}}}, "values": {"mean_surface_energy_J_per_m2": null, "ionisation_energy_eV": null, "electron_affinity_eV": null}, "ground_state": {"method": "r²SCAN", "program": "dft", "energy_above_hull_meV_per_atom": 0, "magnetic_order": "none"}, "notes_on_the_results": {"notes": ["As cut, the slab has an electric field inside, from a polar cut or from charge that passes between its sides, and it wasn't relaxed. Another termination of this face needn't have one. Such a field tilts a slab's levels, and makes its energy depend on its thickness. So its figures are unreliable, and none is given as a value."], "on_the_method": {"known_error": "None applies, since it gives no value."}}, "run_times": {"this_property": ["The learned potential PET-OMat, first guess at the structure, which DFT may not use (8 atoms): 7 s on 4 vCPUs (AMD EPYC).", "The learned potential PET-OMat, screening and relaxations of candidate slabs, 5 runs (at most 128 atoms): from 51 s (1 face) to 3.2 min (14 faces) on 16 vCPUs, summing to 7.8 min.", "r²SCAN single point, 31 runs: from 21 s (16 atoms, 112 k-points) to 12 min (80 atoms, 40 k-points, cell with vacuum) on 16 vCPUs, summing to 64 min.", "r²SCAN single point, 5 runs: from 27 s (8 atoms, 225 k-points) to 65 s (48 atoms, 4 k-points, cell with vacuum) on 4 vCPUs (Intel Xeon), summing to 3.4 min.", "r²SCAN relaxation in a fixed cell, 4 runs (cell with vacuum): from 42 s (48 atoms, 9 k-points, 6 steps) to 91 s (48 atoms, 12 k-points, 7 steps) on 16 vCPUs, summing to 4.2 min.", "r²SCAN single point with band energies, 2 runs (cell with vacuum): 44 s (48 atoms, 15 k-points, bands at 22 k-points) and 2.7 min (64 atoms, 16 k-points, bands at 20 k-points) on 16 vCPUs.", "r²SCAN single point with band energies, 2 runs (8 atoms, bands at 1 k-point): 9 s (75 k-points) and 11 s (5×5×5 k-mesh) on 4 vCPUs (Intel Xeon).", "HSE06 single point with band energies (8 atoms, 75 k-points, bands at 1 k-point): 18 s on 16 vCPUs (Intel Xeon).", "HSE06 single point, 2 runs (cell with vacuum): 74 s (48 atoms, 4 k-points) and 2.1 min (32 atoms, 6 k-points) on 16 vCPUs.", "Together these used 23 vCPU-hours.", "These runs were for 8 cuts of its faces together."]}}